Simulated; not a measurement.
{"formula": "MgSb2Te4", "space_group": "R-3m", "property": "large polarons", "method": {"name": "r²SCAN+rVV10, by Fröhlich's model and Feynman's solution of it, from the band masses, the Born charges and the vibrations at Γ, with the response to a field in r²SCAN", "program": "dft", "known_error": "In our tests on six simple semiconductors and halides, the electrons' coupling lay within 20% of the value that follows from measurements in five (listed by Devreese, arXiv:cond-mat/0004497) and was half of it in CuCl (whose measured phonon we took from memory), and holes, edges of d or f bands and compounds of Pb, Bi or Po weren't tested."}, "notes": ["Spin–orbit coupling is left out. Where an edge is made of the levels of Sb or Te, other than s levels, it can change that carrier's mass severalfold, and the other values change with the mass.", "Masses are in electron masses, at the polar phonons' energy from each band edge, and α is the Fröhlich coupling. The model leaves out short-range forces, which can trap a carrier whatever its α.", "Here k is in the reciprocal vectors of the cell that is given.", "The remaining notes are on the crystal's structure and ground state.", "The ground state's two gaps alone don't show whether spin–orbit coupling has inverted the bands.", "Without spin–orbit coupling, a narrow gap in r²SCAN+rVV10 of a compound of Sb, Te, Hg or Tl can be too wide as well as too narrow.", "With spin–orbit coupling a gap in r²SCAN+rVV10 is usually too narrow, unless the bands are inverted, so it needn't be nearer the real one than the gap without."], "caution": "Some of these results are doubtful; see the notes after them.", "values": {"electron_frohlich_coupling": null, "electron_polaron_binding_meV": null, "electron_polaron_mass_m_e": null, "hole_frohlich_coupling": 0.596, "hole_polaron_binding_meV": 11, "hole_polaron_mass_m_e": 0.41, "mean_longitudinal_polar_phonon_meV": 18}, "structure": {"cell": {"a": 4.28, "c": 41.26}, "sites": [["Mg", "3a", 0, 0, 0], ["Sb", "6c", 0, 0, 0.4224], ["Te", "6c", 0, 0, 0.1295], ["Te", "6c", 0, 0, 0.2936]], "relaxed_in": "r²SCAN+rVV10", "starting_structure": "a calculated one from the Alexandria database"}, "ground_state": {"method": "r²SCAN+rVV10", "program": "dft", "energy_above_hull_meV_per_atom": 14, "magnetic_order": "none"}, "notes_on_the_results": {"notes": ["ε∞ is 19.94 and ε₀ is 72.2, and 1/ε∞ − 1/ε₀, as a mean over directions, is 0.0349. The longitudinal polar modes that screen most lie between 10 and 29 meV.", "Electrons, at Γ: the conductivity mass is 0.15, and α uses ⟨√m⟩² = 0.16. Summed over the polar modes, α is 0.39, and with a mean phonon of 18 meV the length √(ħ/2mω) is 35.7 Å. The polaron is bound by 7.2 meV, and its mass is 0.16. With the band's anisotropy, the coupling is taken to add to the polaron's mass as α = 0.44 would in a round band. By direction and band, the masses run from about 0.11 to 0.41 or more, so one mass stands for them only roughly. None of these numbers for the electrons counts as a value, since in r²SCAN+rVV10 another valley at a point near k = (0, 0.15, 0.79), or a flat stretch of the band, lies within 0.05 eV of their edge, and the model leaves that out.", "Holes, at Γ: the conductivity mass is 0.37, and α uses ⟨√m⟩² = 0.38. Summed over the polar modes, α is 0.60, and with a mean phonon of 18 meV the length √(ħ/2mω) is 23.5 Å. The polaron is bound by 11.0 meV, and its mass is 0.41.", "With so narrow a calculated gap, ε∞ and a light band's mass can be far off, and the polarons' values with them.", "Spin–orbit coupling may invert the bands, and these values, which leave it out, could then be far off."]}, "run_times": {"this_property": ["r²SCAN+rVV10 finite-difference Γ-point phonons with their ground state (7 atoms, 196 k-points): 34 s on 16 vCPUs (AMD EPYC).", "r²SCAN DFPT permittivity and Born charges with their ground state (7 atoms, 196 k-points, further k-points of its own for the field's response): 38 s on 16 vCPUs (AMD EPYC).", "r²SCAN+rVV10 single point with band energies, 4 runs (7 atoms, 121 k-points): from 7 s (bands at 8 k-points) to 12 s (bands at 56 k-points) on 4 vCPUs (AMD EPYC), summing to 36 s.", "Together these used 22 vCPU-minutes."]}}